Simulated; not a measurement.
{"title": "A matched pair for the selective deposition of Ru: Ru(chd)(CO)₃, with butanal as the inhibitor, on TiN(100) and on Si₃N₄", "precursor": "Ru(chd)(CO)₃ [tricarbonyl(1,3-cyclohexadiene)ruthenium]", "inhibitor": "butanal", "co-reactant": "H₂ [hydrogen]", "series": ["Selective deposition: each precursor, after butanal, on two surfaces. The first is bare TiN(100), and the second is amorphous Si₃N₄ with 4.3 NH₂ and 4.3 NH per nm²", "Selective deposition: Ru(chd)(CO)₃ [tricarbonyl(1,3-cyclohexadiene)ruthenium], after each inhibitor, on two surfaces. The first is bare TiN(100), and the second is amorphous Si₃N₄ with 4.3 NH₂ and 4.3 NH per nm²"], "method": "Plane-wave PAW DFT, on periodic slabs. Learned potentials quenched any glass and proposed the poses and paths, and r²SCAN+rVV10 refined the lowest, so it gives the structures, bond lengths and charges. The other functionals' energies are single points on those structures, with hybrids only where the slab has a gap. A lower pose or path may exist, and only a few sorts of first reaction were searched. On a layer those were up to three sorts at what is left of the surface, and one attack on the inhibitor.", "known_errors": "Such calculations failed our test of whether they predict a measured selectivity. A kinetic rule, which we fixed beforehand, turned their energies into a call of growth on one surface, on the other, or with no selectivity. It was right for 22 of 50 published cases (44%), where always saying “no selectivity” is right for 25. Of the 25 selective cases it got 6 and had 3 backwards, and it called 9 of the other 25 selective. Where all the functionals agreed it was right for 19 of 38. On 24 further cases it got 11, as does that same guess. This tests the slabs, the energies and that rule together, and says nothing of any one energy's accuracy. The simpler comparisons of rates that are given here weren't tested themselves, and neither they nor the methods' agreement should be read as a forecast of whether or where a film grows. Each surface is one small, ideal patch, which is taken to stay as it is. A rate is that of the most reactive site that was found, however scarce, so a face with few such sites can seem as reactive as one with many. Steps, grain boundaries, dirt, later reactions, the precursor's decomposition in the gas and the growth of nuclei are left out, so a ratio of first steps' rates isn't a film's selectivity. This method's transition states missed our check against measurements: r²SCAN+rVV10 put 18 of 19, mostly of small molecules on silicon and metals, lower against the gas than experiments do, and was off by 0.38 eV on average (76% of their mean size, or 3.7 decades in a rate at 250 °C), and rev-vdW-DF2 by 0.30 eV (59%). A second check judged r²SCAN+rVV10's mean errors by pass marks that we fixed beforehand. Its measurements are mostly of small molecules, and its desorptions mostly of weakly bound ones, near 200 K. The 55 free-energy barriers to desorption from metals were 22% off, mostly too high, which passes, but is no better than guessing one value for all (rev-vdW-DF2 was 30% off, mostly too low, and misses). Without Au and Ag r²SCAN+rVV10's error is 32%, which would miss. The 31 on bare oxides and graphite were 18% off, which passes (rev-vdW-DF2 was 29% off, and misses). The 20 prefactors of desorption were 1.5 decades off, mostly too high, which only just passes, but is no better than guessing one value for all. The 16 free-energy barriers to a first reaction on metals were 26% off, mostly too low, which misses (rev-vdW-DF2 was 26% off, mostly too low, and misses). The 14 free-energy barriers to a layer's decomposition on metals were 51% off, mostly too high, which misses, and is no better than guessing one value for all (rev-vdW-DF2 was 50% off, and misses). The worst was four times too high, in a perfect layer that left its fragments no free site, and 3 more layers gave no value. The 10 chances that a precursor reacts at a collision were 4.2 decades off, too high in 8, which misses, and is no better than guessing one value for all (rev-vdW-DF2 was 4.0 decades off, too high in 8, and misses). About half of those references are our estimates from the dose that saturates a face, whereas the calculation is for its best site. The 12 chances that H₂ or CH₄ reacts at a collision with a metal were 1.6 decades off, too high in 12, which passes (rev-vdW-DF2 was 1.0 decades off, too high in 10, and passes). The 43 full layers' densities were 27% off, which misses. On metals the outcome was right for 42 of 43 molecules that react on heating, and 18 of 27 that leave whole, which misses. Another 5 of its slowest cases hadn't ended. No rate was checked for a precursor of Mo, Ru or Hf, on a native oxide, or for any precursor on a layer. The Si₃N₄ slab isn't in its lowest form. The values here count from the slab as it was prepared, unless they say otherwise.", "definitions": "Energies are electronic ones, in eV, with no zero-point term. A binding energy, a top and a reaction energy count from the surface and the molecule apart, and are negative where they lie lower. A reaction's top is its highest saddle, or what stands in for one, and its products may lie higher still. Its barrier is that top above the whole molecule's bound state, as it's given. No barrier was searched between that state and the gas or a path's start, so the desorption barrier is taken as the binding's size. A reaction's values are those of the site where its path was followed, and its product may lie lower at another. A table of the fastest reaction's rates takes each method's own fastest at each temperature. But on a layer each reaction's way in from the gas was followed too, and gives the top where it's the harder step. A layer's loss counts from the intact layer, with any co-reactant apart. It's that of one of the better-held molecules, so a weaker one may go sooner, and the last ones later. A method that has no value for it is given r²SCAN+rVV10's in the fates. Those and the uptakes are a freshly dosed layer's, before any co-reactant. A star marks what is bound to the surface, and ·H a molecule or ligand that has taken up a hydrogen.", "rates": {"about": "Rates are by transition-state theory, from each named method's energies on r²SCAN+rVV10's structures, with a value for each temperature. The spread is the range of the methods' logarithms. rev-vdW-DF2 and optB88-vdW are close kin, so their agreement shows little. Gases are ideal, with their translation, rigid rotation, symmetry number and spin. Calculated vibrations are r²SCAN+rVV10's harmonic ones, of the whole molecule and of the surface's light atoms that it engages. A small imaginary one counts as real, and any under 50 cm⁻¹ is raised to that. Estimated vibrations come from a rule of ours, which turns a gas's rigid motions into soft vibrations and is fitted to calculated ones, so their prefactors are only typical ones. On 919 calculated states, most of them outside that fit, it misses the free energy's thermal part by 12% on average (about 13-fold in a rate at 280 °C), and by far more with bulky ligands, so it's shifted to match a like calculated state where there is one. For a bulky precursor that is bonded or reacting on an insulator's layer, that shift instead comes from fits of ours to how tightly its structure is held, made on about 4,000 calculated states. With each face left out in turn, they miss those states' thermal part by 5% on average (about threefold in a rate at 250 °C). They're less sure in the most crowded states, and at a top that is no saddle. On a conductor's layer the same fits are used, and are less sure, since they were made on insulators. They're corrected there by half of their mean miss on the clean face, for that precursor or else for others. Every site is taken to cover 0.2 nm², to match the calculated one, to ignore its neighbours and to trap each molecule that strikes it while it's empty. Desorption follows from that by detailed balance. “At once” marks a constant over kT/h, about 10¹³ s⁻¹, where this theory fails and no spread is given. A reaction's rate is how fast an unreacted site is converted for good, if that were its only reaction. A product can fall back until its by-product leaves, or until a further step uses it up, which is assumed to take a second. Only the time that a site spends unreacted is counted, so a rate can exceed that step's. A layer's group that leaves as a molecule counts as lost only once it's in the gas. An H atom that splits off an arriving molecule on a metal is assumed not to return. The rate includes the wait for a molecule, so it can't exceed the collisions, and methods that all reach that limit may still differ on the barrier. Tunnelling, other conformers and a weakly bound molecule's free gliding are left out, so the spread isn't the whole error. These are single steps on an ideal face, and not rates of growth.", "celsius": [150, 250, 350], "pressures_Pa": {"precursor": 10, "inhibitor": 100, "co-reactant": 100}}, "surfaces": {"TiN(100)": {"is": "bare TiN(100)", "work_function_eV": {"r²SCAN+rVV10": 2.79}}, "Si₃N₄": {"is": "amorphous Si₃N₄ with 4.3 NH₂ and 4.3 NH per nm²", "note": "This is one patch of 1.2 nm² of one glass, whose sites differ from each other and from other patches'. Its top has tetrahedra that share an edge, which may be unusually reactive.", "slab's_band_edges_from_the_vacuum_eV": {"r²SCAN+rVV10": {"highest_filled": -4.53, "lowest_empty": -0.76}, "HSE06-D3(BJ)": {"highest_filled": -5.15, "lowest_empty": -0.75}}}}, "precursor_on_the_clean_surfaces": {"Si₃N₄": {"cell": "1.16 nm², 105 atoms before the gas, 1×1 k-points and 540 eV", "whole_molecule": {"held_by": "no bond or hydrogen bond, going by distances", "shortest_distances_Å": {"its H to the face's Si": 2.97}, "bader_charge_of_the_bound_molecule_e": -0.03, "binding_energy_eV": {"r²SCAN+rVV10": -0.8, "rev-vdW-DF2": -0.69, "optB88-vdW": -0.92, "HSE06-D3(BJ)": -0.9, "ωB97M-V": -0.86, "spread": "0.23 eV (29%)"}, "vibrations": "calculated", "desorption": {"log10_prefactor_per_second_at_250_C": 17.8, "log10_rate_constant_per_second": {"r²SCAN+rVV10": [9.5, 11.1, 12.2], "rev-vdW-DF2": [10.8, 12.2, 13.0], "optB88-vdW": [8.1, 10.0], "HSE06-D3(BJ)": [8.3, 10.1, 11.3], "ωB97M-V": [8.7, 10.5, 11.6]}}}, "fastest_reaction_by_r²SCAN+rVV10_at_250_C": {"equation": "Ru(chd)(CO)₃ → Ru(chd)(CO)₂* + CO", "sort": "loss of its CO to the gas", "lengths_at_its_top_Å": {"Ru–C, parting": 2.69, "Ru–N, forming": 2.78}, "reaction_energy_with_the_by_product_in_the_gas_eV": {"r²SCAN+rVV10": 0.45, "rev-vdW-DF2": 0.5, "optB88-vdW": 0.3, "HSE06-D3(BJ)": 0.29, "ωB97M-V": 0.18, "spread": "0.32 eV (71%)"}, "desorption_barrier_of_the_by_product_eV": {"r²SCAN+rVV10": 0.2, "rev-vdW-DF2": 0.19, "optB88-vdW": 0.23, "HSE06-D3(BJ)": 0.21, "ωB97M-V": 0.19, "spread": "0.04 eV (20%)"}, "vibrations": "calculated", "log10_prefactor_per_second_at_250_C": 13.2}, "other_reactions": [{"equation": "Ru(chd)(CO)₃ → RuC₉H₈O₃(NH₂)*, with what it took from the face in brackets"}, {"equation": "N–H* + Ru(chd)(CO)₃ → N–Ru(CO)₃(chd·H)*", "notes_on_the_results": {"doubts": ["At 250 °C its product mostly falls back.", "A path with a saddle 1.22 eV lower was passed over, for its poorer product or its other stages."]}}]}}, "inhibitor_on_the_clean_surfaces": {"TiN(100)": {"cell": "1.16 nm², 104 atoms before the gas, 3×3 k-points and 540 eV", "whole_molecule": {"held_by": "1 bond between its O and the face's Ti and 1 bond between its C and the face's Ti", "shortest_distances_Å": {"its O to the face's Ti": 1.83, "its C to the face's Ti": 2.26}, "its_most_stretched_bond": "C–O, by 19%", "bader_charge_of_the_bound_molecule_e": -1.01, "binding_energy_eV": {"r²SCAN+rVV10": -1.59, "rev-vdW-DF2": -1.19, "optB88-vdW": -1.39, "spread": "0.40 eV (25%)"}, "vibrations": "calculated", "desorption": {"log10_prefactor_per_second_at_250_C": 18.6, "log10_rate_constant_per_second": {"r²SCAN+rVV10": [0.4, 3.9, 6.2], "rev-vdW-DF2": [5.1, 7.7, 9.4], "optB88-vdW": [2.8, 5.8]}}}, "fastest_reaction_by_r²SCAN+rVV10_at_250_C": {"equation": "butanal → C₄H₇O* + H*, by C–H scission, on the face's metal atoms", "doubts": ["Some of these results are doubtful; see the notes after them."], "sort": "scission of one of its C–H bonds on the face's metal atoms", "lengths_at_its_top_Å": {"C–H, parting": 1.64}, "bader_charge_of_the_gas's_atoms_at_its_end_e": -1.18, "vibrations": "calculated", "log10_prefactor_per_second_at_250_C": 13.5, "notes_on_the_results": {"doubts": ["By r²SCAN+rVV10 at 250 °C its H could return within a second, so its rate holds only if that H is carried off."]}}, "other_reactions": [{"equation": "butanal → C₄H₈O*, with new covalent bonds", "notes_on_the_results": {"doubts": ["At 250 °C its product mostly falls back."]}}, {"equation": "butanal → C₄H₇O* + H*, by C–H scission, with the H going to the face's N", "notes_on_the_results": {"doubts": ["At 250 °C its product mostly falls back."]}}]}, "Si₃N₄": {"cell": "1.16 nm², 105 atoms before the gas, 1×1 k-points and 540 eV", "whole_molecule": {"held_by": "1 hydrogen bond between its O and the face's H", "shortest_distances_Å": {"its O to the face's H": 2.05}, "bader_charge_of_the_bound_molecule_e": -0.04, "binding_energy_eV": {"r²SCAN+rVV10": -0.71, "rev-vdW-DF2": -0.63, "optB88-vdW": -0.8, "HSE06-D3(BJ)": -0.74, "ωB97M-V": -0.75, "spread": "0.17 eV (24%)"}, "vibrations": "calculated", "desorption": {"log10_prefactor_per_second_at_250_C": 17.0, "log10_rate_constant_per_second": {"r²SCAN+rVV10": [9.8, 12.1], "rev-vdW-DF2": [10.9, 12.0, 12.8], "optB88-vdW": [8.8, 10.4, 11.4], "HSE06-D3(BJ)": [9.5, 11.0, 11.9], "ωB97M-V": [9.4, 10.9, 11.8]}}}, "fastest_reaction_by_r²SCAN+rVV10_at_250_C": {"equation": "butanal → C₄H₈O*, with new covalent bonds", "sort": "a reaction in which the face's Si–N bond parts", "lengths_at_its_top_Å": {"Si–N, parting": 1.89, "O–Si, forming": 2.53, "C–N, forming": 1.55}, "vibrations": "calculated"}, "other_reactions": [{"equation": "N–H* + butanal → N–(butanal·H)* (one of its paths)", "doubts": ["Some of these results are doubtful; see the notes after them."], "notes_on_the_results": {"doubts": ["At 250 °C its product mostly falls back.", "A neighbouring proton served, and at the path's end its group hasn't got the reacting group's own in return.", "Its reaction energy is that of a lower form of the product, to which no way was calculated."]}}, {"equation": "N–H* + butanal → N–(butanal·H)* (one of its paths)", "doubts": ["Some of these results are doubtful; see the notes after them."], "notes_on_the_results": {"doubts": ["Its reaction energy is that of a lower form of the product, to which no way was calculated."]}}, {"equation": "NH₂* + butanal → N=C₄H₈* + H₂O"}]}}, "inhibitor_layers": {"TiN(100)": {"form": "a layer of C₄H₇O from butanal, held by O–Ti bonds (butanal → C₄H₇O* + ½ H₂)", "molecules_in_the_cell": 10, "molecules_per_nm2": 5.6, "height_Å": 6.5, "bonds_to_the_face": {"O–Ti": {"for_each_molecule": 1.0, "mean_Å": 1.87}, "C–Ti": {"for_each_molecule": 0.2, "mean_Å": 2.59}}, "share_of_the_face_hidden_from_above": 0.99, "widest_opening_from_above_Å": 0.6, "widest_opening_with_one_missing_Å": 0.5, "energy_of_adding_the_first_eV": {"r²SCAN+rVV10": -1.5, "rev-vdW-DF2": -1.24, "optB88-vdW": -1.39, "spread": "0.26 eV (17%)"}, "loss_by_H₂": {"equation": "C₄H₇O* + H₂ → butanal + H*", "doubts": ["Some of these results are doubtful; see the notes after them."], "note": "In r²SCAN+rVV10 its top is crossed far faster than this, and the rate is set by the escape of what leaves.", "reaction_energy_with_the_by_product_adsorbed_eV": {"r²SCAN+rVV10": 0.52, "rev-vdW-DF2": 0.58, "optB88-vdW": 0.53, "spread": "0.06 eV (12%)"}, "reaction_energy_with_the_by_product_in_the_gas_eV": {"r²SCAN+rVV10": 1.76, "rev-vdW-DF2": 1.54, "optB88-vdW": 1.75, "spread": "0.22 eV (12%)"}, "vibrations": "calculated", "log10_rate_per_molecule_per_second": {"r²SCAN+rVV10": [-11.5, -7.4, -4.7], "rev-vdW-DF2": [-8.9, -5.3, -3.1], "optB88-vdW": [-11.4, -7.3, -4.7], "spread": [2.6, 2.1]}, "notes_on_the_results": {"doubts": ["The layer is crowded, in that its weakest molecule gains 0.4 eV less than a lone one in r²SCAN+rVV10. Any one molecule's loss can relieve that, so a fast loss may only thin the layer."]}}}, "Si₃N₄": {"doubts": ["Some of these results are doubtful; see the notes after them."], "height_Å": 5.4, "bonds_to_the_face": {"C–N": {"mean_Å": 1.43}, "O–Si": {"mean_Å": 1.67}}, "face's_protons_left_in_the_cell": {"N–H": 15}, "energy_of_adding_the_first_eV": {"r²SCAN+rVV10": -1.64, "rev-vdW-DF2": -1.47, "optB88-vdW": -1.55, "HSE06-D3(BJ)": -1.67, "ωB97M-V": -1.63, "spread": "0.20 eV (12%)"}, "notes_on_the_results": {"doubts": ["By r²SCAN+rVV10 this form wouldn't be taken up in 100 s at 100 Pa and then stay for a second, between 100 and 300 °C, so the layer may not form.", "The layer that we call full hides 18% of the face, not counting the face's own groups, and has an opening 9.6 Å wide. One more molecule can be added, and only our criterion on its energy stops the layer there."]}}}, "precursor_on_a_full_layer": {"TiN(100)": {"cell": "1.78 nm², with 280 atoms in the slab and its layer, 2×2 k-points and a cutoff of 540 eV", "not_searched": ["The clean face's reaction Ru(chd)(CO)₃ → C₉H₇O₃Ru* + H*, by C–H scission, with the H going to the face's N wasn't searched here.", "The clean face's reaction Ru(chd)(CO)₃ → RuC₉H₈O₃*, with new covalent bonds wasn't searched here.", "The products of scission of one of its C–H bonds on the face's metal atoms didn't keep their bonds as DFT relaxed them."], "whole_molecule": {"held_by": "no bond or hydrogen bond, going by distances", "shortest_distances_Å": {"its O to an inhibitor's H": 2.55}, "height_of_its_Ru_above_the_undisturbed_layer's_highest_heavy_atom_Å": 1.3, "bader_charge_of_the_bound_molecule_e": -0.02, "binding_energy_eV": {"r²SCAN+rVV10": -0.65, "rev-vdW-DF2": -0.55, "optB88-vdW": -0.84, "spread": "0.29 eV (45%)"}, "vibrations": "estimated", "desorption": {"log10_prefactor_per_second_at_250_C": 18.1, "log10_rate_constant_per_second": {"r²SCAN+rVV10": [11.7, 12.9, "at once"], "rev-vdW-DF2": [12.8, "at once", "at once"], "optB88-vdW": [9.4, 11.1, 12.2], "spread": [3.4, null, null]}}}}, "Si₃N₄": {"note": "These take the layer as given, though r²SCAN+rVV10 doesn't show it to stay at 150 or 250 or 350 °C.", "cell": "1.16 nm², with 118 atoms in the slab and its layer, 1×1 k-points and a cutoff of 540 eV", "not_searched": ["The clean face's reaction N–H* + Ru(chd)(CO)₃ → N–Ru(CO)₃(chd·H)* wasn't searched here."], "whole_molecule": {"held_by": "hydrogen bonding of its O to the face's H", "shortest_distances_Å": {"its O to the face's H": 2.24}, "bader_charge_of_the_bound_molecule_e": -0.02, "binding_energy_eV": {"r²SCAN+rVV10": -0.82, "rev-vdW-DF2": -0.7, "optB88-vdW": -0.99, "HSE06-D3(BJ)": -0.9, "ωB97M-V": -0.88, "spread": "0.29 eV (35%)"}, "vibrations": "estimated", "desorption": {"log10_prefactor_per_second_at_250_C": 18.1, "log10_rate_constant_per_second": {"r²SCAN+rVV10": [9.7, 11.3, 12.4], "rev-vdW-DF2": [11.1, 12.4, "at once"], "optB88-vdW": [7.6, 9.6, 10.9], "HSE06-D3(BJ)": [8.6, 10.5, 11.7], "ωB97M-V": [8.8, 10.6, 11.8], "spread": [3.5, 2.8, null]}}}, "fastest_reaction_by_r²SCAN+rVV10_at_250_C": {"equation": "Ru(chd)(CO)₃ → Ru(chd)(CO)₂* + CO", "doubts": ["Some of these results are doubtful; see the notes after them."], "sort": "loss of its CO to the gas", "lengths_at_its_top_Å": {"Ru–C, parting": 2.45, "Ru–N, forming": 2.89}, "reaction_energy_with_the_by_product_in_the_gas_eV": {"r²SCAN+rVV10": 0.44, "rev-vdW-DF2": 0.5, "optB88-vdW": 0.23, "HSE06-D3(BJ)": 0.3, "ωB97M-V": 0.12, "spread": "0.38 eV (86%)"}, "desorption_barrier_of_the_by_product_eV": {"r²SCAN+rVV10": 0.24, "rev-vdW-DF2": 0.19, "optB88-vdW": 0.28, "HSE06-D3(BJ)": 0.26, "ωB97M-V": 0.25, "spread": "0.09 eV (38%)"}, "vibrations": "calculated and estimated", "log10_prefactor_per_second_at_250_C": 13.1, "notes_on_the_results": {"doubts": ["Its saddle wasn't followed down to the reactants and the products."]}}, "other_reactions": [{"equation": "Ru(chd)(CO)₃ → RuC₉H₈O₃(NH₂)*, with what it took from the face in brackets", "doubts": ["Some of these results are doubtful; see the notes after them."], "r²SCAN+rVV10": {"reaction_energy_eV": 0.08}, "notes_on_the_results": {"doubts": ["At 250 °C its product mostly falls back.", "Other bonds changed too, or an inhibitor was pushed up, and the energies include that."]}}]}}, "precursor_on_a_layer_with_one_molecule_missing": {"TiN(100)": {"cell": "1.78 nm², with 268 atoms in the slab and its layer, 2×2 k-points and a cutoff of 540 eV", "not_searched": ["The clean face's reaction Ru(chd)(CO)₃ → C₉H₇O₃Ru* + H*, by C–H scission, with the H going to the face's N wasn't searched here.", "The clean face's reaction Ru(chd)(CO)₃ → RuC₉H₈O₃*, with new covalent bonds wasn't searched here."], "whole_molecule": {"held_by": "no bond or hydrogen bond, going by distances", "shortest_distances_Å": {"its C to an inhibitor's H": 2.49}, "height_of_its_Ru_above_the_undisturbed_layer's_highest_heavy_atom_Å": 1.8, "bader_charge_of_the_bound_molecule_e": 0.0, "binding_energy_eV": {"r²SCAN+rVV10": -0.63, "rev-vdW-DF2": -0.46, "optB88-vdW": -0.76, "spread": "0.30 eV (48%)"}, "vibrations": "estimated", "desorption": {"log10_rate_constant_per_second": {"r²SCAN+rVV10": [11.8, "at once", "at once"], "rev-vdW-DF2": ["at once", "at once", "at once"], "optB88-vdW": [10.3, 11.8, 12.8]}}}, "fastest_reaction_by_r²SCAN+rVV10_at_250_C": {"equation": "Ru(chd)(CO)₃ → C₉H₇O₃Ru* + H*, by C–H scission, on the face's metal atoms", "doubts": ["Some of these results are doubtful; see the notes after them."], "sort": "scission of one of its C–H bonds on the face's metal atoms", "lengths_at_its_top_Å": {"C–H, parting": 2.33}, "reaction_energy_eV": {"r²SCAN+rVV10": 1.32, "rev-vdW-DF2": 1.69, "optB88-vdW": 1.2, "spread": "0.49 eV (37%)"}, "vibrations": "estimated", "log10_prefactor_per_second_at_250_C": 12.4, "notes_on_the_results": {"doubts": ["By r²SCAN+rVV10 at 250 °C its H could return within a second, so its rate holds only if that H is carried off.", "Its product has a RuC₉H₇O₃ with no bond to the face or the layer. Whether that would stay wasn't calculated.", "The single point of the reaction's top lies 0.10 eV below the run that made its structure, so the two are probably in different electronic states."]}}, "other_reactions": [{"equation": "Ru(chd)(CO)₃ → Ru(chd)(CO)₂* + CO*", "r²SCAN+rVV10": {"reaction_energy_eV": 0.67}, "notes_on_the_results": {"doubts": ["At 250 °C its product mostly falls back."]}}, {"equation": "[C₄H₇O]* + Ru(chd)(CO)₃ → [C₄H₇O]Ru(chd)(CO)₂* + CO, where the inhibitor's group is in square brackets", "r²SCAN+rVV10": {"reaction_energy_with_the_by_product_in_the_gas_eV": 1.03}}]}, "Si₃N₄": "The cell holds one molecule, so this is the clean surface."}, "comparison": {"about": "These are calculated steps on ideal slabs, and no forecast of whether or where a film grows, even where the methods agree. A rule that we built on such steps called 22 of 50 published cases of selective deposition rightly (44%), where always saying “no selectivity” gets 25. What follows comes from the same states as the rates above. The precursor's uptake is how often an empty site gains it for at least a second. Where the bound molecule stays that long, every collision is assumed to count, less any that a calculated saddle before that state turns back. Otherwise it's the collisions times the chance of its likeliest reaction that leaves its central atom there. It has a range where a product can fall back or carry that atom off, or where the whole molecule, if it ignored its neighbours, would fill most sites but leaves within a second, as the further step that uses that state up takes a second or no time. Where r²SCAN+rVV10 has a by-product leave within that second, its calculated exit is the further step, and gives no range. By our own criterion the inhibitor stays where a lone molecule takes the layer's form within 100 s at 100 Pa, and then can't return to the gas within a second. A form that loses an H to a metal, or an acidic one to a bare metallic nitride's N or a metal's adsorbed O (whose hop to the metal is assumed), stays instead unless it's over 0.2 eV uphill in free energy, with that H adsorbed or gone as H₂ at 0.1 Pa, and always where we lack the H's energy. The layer is then taken to be complete, unless heat removes one of its molecules, or takes one over the top of a scission on a metal (other than a β hydrogen's), within a second, which may only thin it, and the precursor then has no rate. Nor has it where a form that wouldn't last crosses such a top, or loses one of two fragments other than H, sooner than it returns to the gas. Otherwise, where no form stays the surface is taken to be clean, though a few molecules may still break there, and where only another form does, whose layer wasn't calculated, the precursor has no rate. A layer is full by our own cut-off on what a further molecule gains, and a missing molecule's site is as it was before the inhibitor came. Further bonds, cross-links and reactions of a molecule's leftover ligands are left out, and only a few sorts of loss were searched. A form that has given off a by-product is assumed not to return, though on a hydroxylated oxide it might, by taking a neighbouring OH's proton.", "the_inhibitor's_fate": {"TiN(100)": {"note": "These leave out its decomposition, which has no calculated rate.", "r²SCAN+rVV10": ["stays unless it decomposes", "stays unless it decomposes", "stays unless it decomposes"], "rev-vdW-DF2": ["stays unless it decomposes", "stays unless it decomposes", "stays unless it decomposes"], "optB88-vdW": ["stays unless it decomposes", "stays unless it decomposes", "stays unless it decomposes"]}, "Si₃N₄": {"note": "These leave out its decomposition, which has no calculated rate.", "r²SCAN+rVV10": ["reacts too slowly to stay", "reacts too slowly to stay", "reacts too slowly to stay"], "rev-vdW-DF2": ["reacts too slowly to stay", "reacts too slowly to stay", "doesn't stay"], "optB88-vdW": ["reacts too slowly to stay", "reacts too slowly to stay", "doesn't stay"], "HSE06-D3(BJ)": ["reacts too slowly to stay", "reacts too slowly to stay", "stays"], "ωB97M-V": ["reacts too slowly to stay", "reacts too slowly to stay", "reacts too slowly to stay"]}}, "log10_of_the_precursor's_uptake_on_TiN(100)_over_that_on_Si₃N₄": {"without the inhibitor": {"r²SCAN+rVV10": [14.9, "11.8 to 13.5", "9.8 to 11.9"], "rev-vdW-DF2": ["9.7 to 14.7", "7.6 to 11.5", "6.2 to 9.3"], "optB88-vdW": ["10.3 to 13.2", "8.1 to 11.3", "6.6 to 9.5"], "spread": [5.2, 4.2, 3.6]}}, "at_250_C": {"the inhibitor": "By r²SCAN+rVV10, on TiN(100) the inhibitor stays unless it decomposes, and on Si₃N₄ it reacts too slowly to stay. On TiN(100) the layer's form lasts only if the H that it loses is carried off. On TiN(100) no rate is given for the layer's loss by heat. On Si₃N₄ the inhibitor would react in about 10^2.4 s, so a longer dose or a slightly lower barrier would leave some of it.", "without the inhibitor": "By r²SCAN+rVV10, on TiN(100) the precursor is taken up by reacting (Ru(chd)(CO)₃ → C₉H₇O₃Ru* + H*, by C–H scission, on the face's metal atoms), at about 10^2 s⁻¹, or at about 10^4 s⁻¹ if the product of another path (Ru(chd)(CO)₃ → Ru(chd)(CO)₂* + CO*), which can fall back, is used up at once. On TiN(100) part of that reaction's way has no calculated top, so the rate may be too high. On TiN(100) that holds only if the H that it loses doesn't return. On Si₃N₄ the precursor is taken up by reacting (Ru(chd)(CO)₃ → Ru(chd)(CO)₂* + CO), at about 10^-9 s⁻¹. Its calculated uptake is at least tenfold faster on TiN(100) by all 3 methods."}}, "run_times": {"about": "Measured hours of all the calculations that this pair draws on, most of which other records share. A card is a GPU.", "programs": ["dft", "dft", "PET-MAD-S 1.6.0", "simple-dftd3 1.7"], "r²SCAN+rVV10": {"core_hours": 2488.48, "card_hours": 1.07}, "rev-vdW-DF2": {"core_hours": 230.1}, "optB88-vdW": {"core_hours": 292.16}, "HSE06-D3(BJ)": {"core_hours": 5.8, "card_hours": 0.16}, "ωB97M-V": {"core_hours": 39.81, "card_hours": 0.26}, "searches, and other runs": {"core_hours": 1042.97, "card_hours": 0.36}}}